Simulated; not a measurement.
{"formula": "Cu3Mg(OH)6Cl2", "space_group": "P-3m1", "property": "sound speeds, the Debye temperature, and rough estimates of the thermal conductivity", "method": {"name": "Christoffel's equation for sound, starting from the crystal as relaxed in vdW-DF2", "program": "VASP 6.6.1", "run_in": "vdW-DF2", "by_quantity": ["Debye temperature, longitudinal speed of sound, transverse speed of sound: vdW-DF2, from the elastic constants"], "in_general": "The elastic constants, from strained cells in the ground state's own method, give the speeds and the Debye temperature. Cahill's model gives the conductivity of a glass, and Slack's formula a rough one for the crystal, with no scattering calculated and the anharmonicity guessed from Poisson's ratio. In our test on 51 measured crystals, with r²SCAN's elastic constants, Slack's was typically off by a factor of 2.6, either way. The ground state's own program gives the stresses. Our own scripts fit the elastic constants to them, and apply the published formulas."}, "structure": {"cell": {"a": 6.435, "c": 5.925}, "sites": [["Cu", "3e", 0.5, 0, 0], ["Mg", "1a", 0, 0, 0], ["O", "6i", 0.1743, 0.8257, 0.1544], ["H", "6i", 0.1973, 0.8027, 0.3144], ["Cl", "2d", "1/3", "2/3", 0.6194]], "relaxed_in": "vdW-DF2", "starting_structure": "a measured one from the Crystallography Open Database"}, "values": {"longitudinal_sound_speed_of_a_polycrystal_in_km/s": 4.84, "shear_sound_speed_of_a_polycrystal_in_km/s": 2.71, "Debye_mean_of_the_sound_speeds_in_km/s": 2.96, "highest_sound_speed_in_any_direction_in_km/s": 5.54, "lowest_sound_speed_in_any_direction_in_km/s": 2.27, "acoustic_impedance_of_a_polycrystal_in_MRayl": 14.7, "Debye_temperature_from_the_elastic_constants_in_K": 388, "least_lattice_thermal_conductivity_at_300_K_by_Cahill's_model_in_W/(m_K)": 0.98, "lattice_thermal_conductivity_at_300_K_by_Slack's_formula_in_W/(m_K)": 1.7}, "notes_on_the_results": {"notes": ["Sound, from the elastic constants by VASP's vdW-DF2: in a polycrystal 4.84 km/s lengthwise and 2.71 in shear, from a bulk modulus of 41.4 GPa, a shear modulus of 22.2 GPa and a density of 3.03 g/cm³. Its acoustic impedance is 14.7 MRayl.", "The three waves' speeds in km/s are 5.54, 3.14 and 2.27 along a; 4.24, 2.27 and 2.27 along c. Over all directions they range from 2.27 to 5.54.", "Debye temperature: 388 K, from a mean speed of 2.96 km/s, which is over the single crystal's directions and weights the slowest waves most.", "Cahill's model gives 0.98 W/(m K) at 300 K for the conductivity that its lattice would have as a glass, which is roughly the least that it could have.", "Slack's formula gives 1.7 W/(m K) at 300 K, for 18 atoms in the primitive cell and a Grüneisen parameter of 1.61, which is only guessed from Poisson's ratio, 0.27. No scattering of phonons was calculated."], "on_the_method": {"caveats": ["Its ground state is ferrimagnetic by opposed spins, unequal in size or number, on sites that are all alike in the starting structure."]}}, "run_times": {"this_calculation": ["The learned potential PET-OMat, finite-difference Hessian to precondition DFT's relaxation, 9 runs (18 atoms): 12 to 14 s each on 4 vCPUs (AMD EPYC), summing to 1.9 min.", "VASP, vdW-DF2 relaxation in a fixed cell for the elastic constants, 9 runs (18 atoms, 256 k-points, spin-polarised): from 11 min (5 steps) to 36 min (6 steps) on 32 vCPUs, summing to 3.2 h.", "Together these used 103 vCPU-hours."]}}